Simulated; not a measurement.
{"formula": "SrPb3S4", "space_group": "Cmmm", "property": "band gap", "method": {"name": "HSE06, without phonons or spin–orbit coupling, but for the values that name the coupling", "program": "dft", "known_error": "In our tests on 56 compounds of Tl, Pb or Bi, HSE06 without spin–orbit coupling missed the measured gap by 0.5 eV on average, and was usually too wide."}, "notes": ["The change that spin–orbit coupling makes to the gap is from HSE06 made self-consistent with it.", "The gap with the coupling is the one to compare with measurement.", "In our tests on 16 gaps under 4 eV, HSE06 with the coupling was 0.2 eV narrower than measured on average, and it can be 1 eV narrower in an ionic crystal.", "Coordinates of k are in the reciprocal axes of the conventional cell.", "The remaining notes are on the crystal's structure and ground state.", "The ground state's two gaps alone don't show whether spin–orbit coupling has inverted the bands."], "values": {"band_gap_eV": 1.19, "gap_type": "direct", "valence_top_at": "Γ", "conduction_bottom_at": "Γ", "least_direct_gap_eV": 1.19, "band_gap_with_spin_orbit_eV": 0.51, "least_direct_gap_with_spin_orbit_eV": 0.51}, "structure": {"cell": {"a": 8.443, "b": 11.929, "c": 4.216}, "sites": [["Sr", "2a", 0, 0, 0], ["Pb", "2b", 0.5, 0, 0], ["Pb", "4f", 0.25, 0.25, 0.5], ["S", "4h", 0.2486, 0, 0.5], ["S", "4i", 0, 0.2493, 0]], "relaxed_in": "r²SCAN+rVV10", "starting_structure": "a calculated one from the Alexandria database"}, "ground_state": {"method": "r²SCAN+rVV10", "program": "dft", "energy_above_hull_meV_per_atom": 10, "band_gap_eV": 0.97, "band_gap_with_spin_orbit_eV": 0.3, "magnetic_order": "none"}, "notes_on_the_results": {"notes": ["The conduction bands are as low at the zone-boundary point k = (0, 1, 0.5), to within 0.01 eV."]}, "run_times": {"this_property": ["HSE06 single point with band energies, 2 runs (8 atoms): 9 s (54 k-points, bands at 3 k-points) and 26 s (105 k-points, bands at 4 k-points) on 16 vCPUs.", "HSE06+SOC single point (8 atoms, 54 k-points): 2.9 min on 16 vCPUs (Intel Xeon).", "Together these used 55 vCPU-minutes."]}}